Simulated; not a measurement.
{"step": "SiH2I* → SiH2* + I*", "face": "CoSi₂(111)", "about": "Part of a network of reactions for the thermal atomic layer deposition of CoSi2 on itself. The slab was cut from the crystal at rev-vdW-DF2's lattice (a = 5.349 Å), and is 10.7 Å thick, with its lowest 50% of atoms held and Si outermost. In rev-vdW-DF2 it had the lowest surface energy of 18 endings of 9 low-index faces that aren't polar, each in its smallest cell, at chemical potentials midway between those of the film's equilibria with its two neighbouring solids. In rev-vdW-DF2's tests of this slab with Cl, CO and an adatom, a finer k-mesh than the energies' moved an energy of adsorption by up to 0.02 eV (1.6%), a wider cell (where the site was the same) by 0.01 eV (1.2%), and more held layers by 0.09 eV (7.5%), where the percentages are of those energies' mean size.", "method": "Plane-wave PAW DFT in our DFT code. rev-vdW-DF2 made the structures and vibrations, from starts that learned potentials proposed, and r²SCAN+rVV10, optB88-vdW and RPBE are single points on those structures. optB88-vdW is close kin to rev-vdW-DF2, so their agreement shows little, and RPBE has no dispersion, so it binds large fragments too weakly. A star marks what is adsorbed. Each fragment is alone in its cell on a clean face, where a film that grows is crowded and rough. Energies are electronic, with no zero-point energy unless they say so. The slab is Co36Si72, with its lowest 54 atoms held, in a cell of 1.12 nm² by 27.5 Å, with a dipole correction. Its k-mesh is 2×2 shifted for structures and 3×3 shifted for energies, which are extrapolated from a Gaussian smearing of 0.2 eV. Each energy had a search for lower electronic states. rev-vdW-DF2's also tested for a magnet, and the other methods have spin only where it found one. Wavenumbers are with the slab held still, so by the reduced mass the stretch of a bond to one of its atoms is too low, by up to about half where that atom is much the lighter. Reactants and products are each at their lowest found, and apart, from runs that aren't among those timed here. Atoms count as bonded within 1.22 times the sum of their covalent radii plus 0.1 Å, and hollows of different stacking aren't told apart.", "search": "The learned potential PET-MAD began 18 scans and 40 guesses with the bonds half made, and refined the lowest, which it also tried at 24 other places. Another learned potential climbed from 32 copies of the lowest tops. DFT tried 3 of the lowest paths, and a lower one may exist. Moves between sites and conformers are taken to be faster than the step. One calculator jumped between all these structures, which is the likely cause of any warning on its trajectory's energy.", "known_errors": ["Against 15 barriers of small molecules on Ru, Rh, Ir and NiAl, derived from measurements (three are those of functionals that match molecular beams, one of them RPBE), the mean absolute error was 0.41 eV (46% of the mean size) in rev-vdW-DF2, 0.50 (55%) in r²SCAN+rVV10, 0.35 (39%) in optB88-vdW and 0.16 (18%) in RPBE. On average rev-vdW-DF2 put the 7 from the gas 0.56 eV (77%) too low, the 5 splittings on the surface 0.29 eV (31%) too low and the 3 recombinations 0.28 eV (22%) too high. In rev-vdW-DF2, 29 differences between them of over 0.2 eV (0.87 on average) were 58% off, and 86% had the right sign. So rev-vdW-DF2 missed our pass mark (0.2 eV and 25%, with differences under 50% off and 85% right in sign). RPBE met it. Trends between faces are barely tested. No measured case had a halogen, a precursor or a large ligand, or was on Mo or a silicide.", "A random 162 steps were searched again on PET-MAD alone, about three times as hard and from another seed. In rev-vdW-DF2 its top was over 0.1 eV lower (about 14% of a typical barrier) in 24, and that much higher in 11. Only 10 of the lower ones were converged saddles that lead to the products, and those were at most 0.5 eV lower.", "As a test of the program alone, VASP made r²SCAN+rVV10 single points on the same structures for 1099 steps of smaller fragments without spin. Its barriers differed from our DFT code's by a mean 0.004 eV (0.6% of their mean size), and by at most 0.03."], "outcome": "The top is a saddle that was converged on DFT's forces, with a negative curvature along its mode. DFT relaxations from its two sides gave the structures before and after it. Those could stop at 0.05 eV/Å, so either may be a shelf and no true minimum.", "top_above_the_reactants_eV": {"rev-vdW-DF2": 0.03, "r²SCAN+rVV10": -0.08, "optB88-vdW": 0.09, "RPBE": 0.11, "range": "0.19 eV, of values near zero (0.17 eV without RPBE)"}, "reaction_energy_eV": {"rev-vdW-DF2": -0.37, "r²SCAN+rVV10": -0.56, "optB88-vdW": -0.3, "RPBE": -0.27, "range": "0.29 eV, 77% of their mean size (0.26 eV without RPBE)", "signs": "agree"}, "rates": {"about": "By transition-state theory, at kT/h over the highest in free energy of the top and the two sides, with no tunnelling, diffusion or count of equivalent paths. Where two fragments meet, a constant is per site, and is to be multiplied by both coverages. The adsorbate's atoms vibrate harmonically on a rigid slab, with imaginary modes and those under 50 cm⁻¹ raised to that, which understates the entropy of what is loosely bound.", "°C": [200, 300, 400], "forward": {"rev-vdW-DF2_zero_point_change_to_the_top_eV": -0.01, "rev-vdW-DF2_prefactor_over_the_top_at_300_°C_per_s": "2.0e+12", "log10_rate_constant_per_s": {"rev-vdW-DF2": [12.0, 12.1, 12.1], "r²SCAN+rVV10": [13.0, 13.1, 13.0], "optB88-vdW": [11.5, 11.6, 11.7], "RPBE": [11.2, 11.4, 11.6], "range": [1.8, 1.7, 1.4], "range_without_RPBE": [1.5, 1.5, 1.3]}}, "backward": {"rev-vdW-DF2_zero_point_change_to_the_top_eV": 0.01, "rev-vdW-DF2_prefactor_over_the_top_at_300_°C_per_s": "1.3e+12", "log10_rate_constant_per_s": {"rev-vdW-DF2": [7.7, 8.5, 9.0], "r²SCAN+rVV10": [6.7, 7.8, 8.5], "optB88-vdW": [7.9, 8.7, 9.2], "RPBE": [8.0, 8.7, 9.2], "range": [1.3, 0.9, 0.7], "range_without_RPBE": [1.2, 0.9, 0.7]}}}, "in_rev-vdW-DF2": {"apart": {"SiH2I*": "Si to 1 Co and 1 Si", "I*": "I to 1 Co and 1 Si", "SiH2*": "Si to 1 Co and 2 Si"}, "along_the_path": {"before": {"eV_against_the_top_on_the_structures_mesh": -0.03, "parting_Si1–I4_Å": 2.6, "bonded": "Si to 1 Co and 2 Si; I to 1 Si"}, "top": {"eV_against_the_top_on_the_structures_mesh": 0.0, "parting_Si1–I4_Å": 2.8, "bonded": "Si to 1 Co and 2 Si; I to 1 Si"}, "after": {"eV_against_the_top_on_the_structures_mesh": -0.38, "parting_Si1–I4_Å": 3.81, "bonded": "Si to 1 Co and 2 Si; I to 1 Co and 1 Si"}}, "at_the_top": {"bonds_to_the_slab_Å": {"Si1–Co(s)": [2.25], "Si1–Si(s)": [2.69, 2.71], "I4–Si(s)": [2.8]}, "own_bonds_Å": {"Si1–H2": 1.5, "Si1–H3": 1.5, "Si1–I4": 2.8}, "bader_charge_e": 0.01, "bader_charges_e": {"Si1": 1.59, "H2": -0.63, "H3": -0.63, "I4": -0.33}, "work_function_eV": {"clean": 5.15, "with_it": 4.95}, "d_band_centre_of_the_bonded_atoms_when_clean_eV": -1.26, "largest_move_of_a_slab_atom_Å": 0.17, "wavenumbers_cm-1": "30i 29 74 99 163 300 458 582 647 895 2104 2122", "structure_Å": "Si1 0.00 0.00 1.70; H2 0.49 0.99 2.71; H3 0.12 -1.37 2.29; I4 -2.68 0.09 2.51; Co(s) -0.01 0.37 -0.51; Si(s) -1.92 -0.75 -0.05; Si(s) 1.96 -0.73 0.01"}}, "notes": ["In r²SCAN+rVV10 the top lies below the reactants or the products, so the barrier is only the rise to the higher of those."], "run_times": ["a search for a fragment's poses with the learned potential PET-MAD (112 atoms): 257 s on 16 vCPUs (AMD EPYC).", "a search for a step's saddles with the learned potential PET-MAD (112 atoms): 1,565 s on 16 vCPUs (AMD EPYC).", "rev-vdW-DF2 search for a saddle and its ends in our DFT code, with the learned potential PET-MAD choosing the steps, 2 runs (112 atoms): 545 to 734 s each on 16 vCPUs (AMD EPYC, Intel Xeon).", "rev-vdW-DF2 relaxation of a slab in our DFT code (108 atoms): 32 s on 16 vCPUs (AMD EPYC).", "rev-vdW-DF2 single point on a slab in our DFT code, with a search for lower electronic states, 3 runs (108 to 112 atoms): 19 to 425 s each on 16 vCPUs (AMD EPYC).", "r²SCAN+rVV10 single point on a slab in our DFT code, with a search for lower electronic states, 2 runs (108 to 112 atoms): 115 to 271 s each on 16 vCPUs (AMD EPYC).", "optB88-vdW single point on a slab in our DFT code, with a search for lower electronic states, 2 runs (108 to 112 atoms): 45 s each on 16 vCPUs (AMD EPYC).", "RPBE single point on a slab in our DFT code, with a search for lower electronic states, 2 runs (108 to 112 atoms): 34 to 73 s each on 16 vCPUs (AMD EPYC, Intel Xeon).", "searches for saddles and their ends with a learned potential, and not DFT (112 atoms): 11 s on one shared H100.", "rev-vdW-DF2 force constants of an adsorbate by finite differences in our DFT code (112 atoms): 503 s on 16 vCPUs (AMD EPYC)."]}